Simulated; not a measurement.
{"formula": "Ra3Np2N6", "space_group": "I4/mmm", "property": "Mössbauer parameters", "of": {"nucleus": "237Np"}, "method": {"name": "r²SCAN", "program": "dft", "known_error": "In our tests its isomer shifts missed 6 measured ones by 6 mm/s on average, of a range of 92."}, "notes": ["The parameters are for atoms at rest. They are calculated with harder PAW data than usual. Velocities are for the γ ray of 59.54 keV. The coupling is eQVzz, for the ground level's tabulated quadrupole moment Q of +3886 mb (Stone, IAEA, INDC(NDS)-0833, 2021).", "The isomer shift is against NpAl₂, from the density at the nucleus by a straight line that is fitted to the measured shifts of 6 sites. So few sites, of which only one is in a metal, make the known error itself unsure. The one of Np(VI) was missed by 16 mm/s when it was left out of the fit. We haven't compared this nucleus's calculated couplings with measured ones.", "Spin–orbit coupling is left out, which can move the gradients at and beside Np. In our tests it moved some heavy elements' by next to nothing, and Bi's in Bi₂Se₃ by over half.", "The gradients are those of the magnetic state, whose order, uneven filling of the orbitals or slight distortion can give a site a gradient or an asymmetry that the structure's symmetry forbids.", "The remaining notes are on the crystal's structure and ground state.", "Nearly all the compounds of Ra from which the hull is built are copies of like elements' compounds, so a missing competing phase is likelier than usual.", "A partly filled 5f shell has several states in r²SCAN, and a calculation can end in one that is up to 0.1 eV per atom above the lowest, with another gap and another ranking of the magnetic orders. In our tests, r²SCAN's volumes for metals with moments on uranium, plutonium or americium ran from 6% too small to 15% too large.", "The ground state's moments on neptunium are the spins alone, without the orbital moments that spin–orbit coupling brings. The real moments on neptunium, and their order, may be quite different, and in many such metals they vanish.", "DFT can miss strong correlation in the 5f bands of neptunium, so the real states at the Fermi level may be quite different.", "r²SCAN can give a metal moments that are too large, or that the real one lacks, and can choose the wrong order."], "values": {"sites": {"Np": {"isomer_shift_mm_per_s": -52, "quadrupole_coupling_mm_per_s": null}}}, "structure": {"cell": {"a": 4.335, "c": 23.081}, "sites": [["Ra", "2a", 0, 0, 0], ["Ra", "4e", 0, 0, 0.1865], ["Np", "4e", 0, 0, 0.4024], ["N", "4e", 0, 0, 0.3167], ["N", "8g", 0, 0.5, 0.091]], "relaxed_in": "r²SCAN", "starting_structure": "a guess, made by putting other elements into another crystal's structure, with its cell estimated from like compounds, by learned potentials and a fit to DFT's volumes"}, "ground_state": {"method": "r²SCAN", "program": "dft", "energy_above_hull_meV_per_atom": 36, "magnetic_order": "antiferromagnetic"}, "notes_on_the_results": {"notes": ["At Np the calculation gives a quadrupole coupling eQVzz of +190.14 mm/s, from Vzz = +97.2 along c (towards a neighbouring N) and η = 0.00, with Vzz in 10²¹ V/m².", "No quadrupole coupling is given as a value, since the f shell may be partly filled, and this calculation can't be relied on for which of its orbitals are filled.", "No hyperfine field is given, since at Np it usually comes mostly from the 5f electrons' orbital moment, which needs spin–orbit coupling."]}, "run_times": {"this_property": ["r²SCAN single point with electric field gradients, 2 runs (22 atoms, spin-polarised, 800 eV cutoff): 2.4 min (216 k-points) and 11 min (540 k-points) on 16 vCPUs (Intel Xeon)."]}}